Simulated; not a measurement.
{"formula": "Cs2LiCr(CN)6", "space_group": "Fm-3m", "property": "infrared spectrum", "method": {"name": "r²SCAN, from the harmonic vibrations at Γ and the Born charges, with those charges from Berry phases, and with the electronic permittivity in HSE06", "program": "dft", "known_error": "In our tests of r²SCAN on 200 measured infrared and Raman lines of 41 crystals, half of the frequencies were within 1.6% and nine in ten within 7%, soft ones worst, but no intensity was compared with a measurement; none of those tests was on a magnet."}, "notes": ["In our tests HSE06's electronic permittivity was 5% below the measured one in MnO, and 7 to 25% below PBEsol+U's in four oxides.", "Only a few kinds of bond are examined in naming a mode's motion, so it may also stretch others.", "The magnetic order has less symmetry than the atoms, and the modes are averaged over its domains, so any splitting that it causes is left out.", "The lines are at their harmonic, transverse frequencies, and a negative one is imaginary. Stability away from Γ wasn't calculated. Intensities are areas, averaged over directions and for a mole of the formula as it's written. A relative one has the largest as 100, and is null where symmetry forbids the line. Only the main shares of the kinetic energy are given.", "The remaining notes are on the crystal's structure and ground state.", "r²SCAN can choose the wrong magnetic order, or give one to a crystal that really has none."], "caution": "Some of these results are doubtful; see the notes after them.", "values": {"infrared_active_lines": 6, "strongest_line_cm-1": null, "as_calculated_for_the_unstable_structure": {"strongest_line_cm-1": 378, "its_intensity_km_per_mol": 925, "total_intensity_km_per_mol": 1741, "highest_polar_longitudinal_frequency_cm-1": 2189, "lines": [{"frequency_cm-1": -46, "symmetry": "T1g", "relative_intensity": null, "raman_active": false, "kinetic_energy": "N 75%, C 25%", "motion": "shifts CN groups"}, {"frequency_cm-1": 28, "symmetry": "T2g", "relative_intensity": null, "raman_active": true, "kinetic_energy": "Cs 100%"}, {"frequency_cm-1": 29, "symmetry": "T1u", "relative_intensity": 19, "raman_active": false, "kinetic_energy": "Cs 45%, N 24%, C 17%"}, {"frequency_cm-1": 121, "symmetry": "T2u", "relative_intensity": null, "raman_active": false, "kinetic_energy": "N 83%, C 17%", "motion": "shifts CN groups"}, {"frequency_cm-1": 169, "symmetry": "T1u", "relative_intensity": 5, "raman_active": false, "kinetic_energy": "N 65%, Cr 25%"}, {"frequency_cm-1": 188, "symmetry": "T2g", "relative_intensity": null, "raman_active": true, "kinetic_energy": "N 84%, C 15%", "motion": "shifts CN groups"}, {"frequency_cm-1": 267, "symmetry": "T1g", "relative_intensity": null, "raman_active": false, "kinetic_energy": "C 75%, N 25%", "motion": "turns CN groups"}, {"frequency_cm-1": 313, "symmetry": "T1u", "relative_intensity": 38, "raman_active": false, "kinetic_energy": "Li 56%, C 37%"}, {"frequency_cm-1": 353, "symmetry": "T2u", "relative_intensity": null, "raman_active": false, "kinetic_energy": "C 83%, N 17%", "motion": "turns CN groups"}, {"frequency_cm-1": 367, "symmetry": "Eg", "relative_intensity": null, "raman_active": true, "kinetic_energy": "N 56%, C 44%", "motion": "shifts CN groups"}, {"frequency_cm-1": 378, "symmetry": "T1u", "relative_intensity": 100, "raman_active": false, "kinetic_energy": "C 39%, Li 38%, N 22%"}, {"frequency_cm-1": 390, "symmetry": "A1g", "relative_intensity": null, "raman_active": true, "kinetic_energy": "N 55%, C 45%", "motion": "shifts CN groups"}, {"frequency_cm-1": 403, "symmetry": "T2g", "relative_intensity": null, "raman_active": true, "kinetic_energy": "C 85%, N 15%", "motion": "turns CN groups"}, {"frequency_cm-1": 475, "symmetry": "T1u", "relative_intensity": 18, "raman_active": false, "kinetic_energy": "Cr 51%, C 29%, N 20%", "motion": "stretches Cr–C"}, {"frequency_cm-1": 2188, "symmetry": "T1u", "relative_intensity": 9, "raman_active": false, "kinetic_energy": "C 55%, N 45%", "motion": "stretches C–N"}, {"frequency_cm-1": 2194, "symmetry": "Eg", "relative_intensity": null, "raman_active": true, "kinetic_energy": "C 56%, N 44%", "motion": "stretches C–N"}, {"frequency_cm-1": 2194, "symmetry": "A1g", "relative_intensity": null, "raman_active": true, "kinetic_energy": "C 55%, N 45%", "motion": "stretches C–N"}]}}, "structure": {"cell": {"a": 10.765}, "sites": [["Cs", "8c", 0.25, 0.25, 0.25], ["Li", "4a", 0, 0, 0], ["Cr", "4b", 0.5, 0.5, 0.5], ["C", "24e", 0.3106, 0, 0], ["N", "24e", 0.2026, 0, 0]], "relaxed_in": "r²SCAN", "starting_structure": "a calculated one from the Materials Project"}, "ground_state": {"method": "r²SCAN", "program": "dft", "energy_above_hull_meV_per_atom": 163, "magnetic_order": "antiferromagnetic"}, "notes_on_the_results": {"notes": ["By symmetry, the optical modes are 2A1g + 2Eg + 3T2g, seen in Raman spectra alone; 6T1u, seen in infrared spectra alone; and 2T1g + 2T2u, seen in neither.", "No line or strength counts as a value, since the structure is unstable.", "The Born charges, as means over directions and each element's atoms, are 1.26 for Cs, 1.45 for Li, 1.25 for Cr, −0.15 for C and −0.72 for N. A flat surface's strongest phonon polariton, at which the permittivity is −1, lies at 398 cm⁻¹.", "An imaginary frequency means that in r²SCAN the crystal would distort along that vibration. Moving the atoms along the vibration at 46i cm⁻¹ would lower the space group to I4/m, R-3 or C2/m, or further, depending on how its components are combined.", "The polar mode at 29 cm⁻¹ is so soft that a small error in the forces would move it far.", "The remaining notes are on the crystal's structure and ground state.", "Without a U, the gap in r²SCAN of a compound with moments on an open d shell can be several times too narrow."]}, "run_times": {"this_property": ["r²SCAN finite-difference Γ-point phonons with their ground state (32 atoms, 36 k-points, spin-polarised): 5.7 min on 16 vCPUs (Intel Xeon).", "r²SCAN single point with Berry-phase polarisation, 19 runs (32 atoms, 48 k-points, spin-polarised): 13 to 56 s each on 16 vCPUs, summing to 9.3 min.", "HSE06 single point (32 atoms, 8 k-points, spin-polarised): 41 s on 16 vCPUs (Intel Xeon).", "HSE06 DFPT permittivity and Born charges with their ground state (32 atoms, 8 k-points, further k-points of its own for the field's response, spin-polarised): 5.5 min on 32 vCPUs (Intel Xeon).", "Together these used 7.1 vCPU-hours."]}}